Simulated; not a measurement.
{"material": "amorphous Al₅₆Si₄₄ oxynitride with 36% N", "family": "silicate glasses and oxynitrides", "design": {"base": "Al", "second": "Si", "second_percent": 44, "third": null, "third_percent": 0, "fourth": null, "fourth_percent": 0, "nitrogen": 36}, "nominal_atomic_percent": {"Al": 22.79, "N": 21.35, "O": 37.96, "Si": 17.9}, "method": "One cell of this glass, which learned potentials quenched from the melt and DFT then relaxed. One cell's values scatter about the glass's. Springs kept the hot anions from pairing. So fast a quench leaves more disorder than a real glass has, and the composition may really crystallise or unmix. VASP then calculated the cells in r²SCAN+rVV10 at one k-point, without spin. A cell counts as relaxed if no force is over 0.15 eV/Å. A learned potential proposes how the ions follow a strain or a field, and directions in which it slides are pinned. That can leave one cell's modulus a fifth too high. The moduli are Voigt's averages, an upper bound. Neighbours are counted within 1.32 times the cation's usual distance to its three nearest anions, and their means are over the cations. The mean bond length averages each kind of bond's median. The formation energy is from the elements' crystals and molecules, whose runs had their own cutoff and k-meshes, with no correction. The electrons' responses are plain r²SCAN's. The spectrum is of independent electrons on a finer mesh, with the empty bands raised by HSE06's shift. Tauc's line is fitted where α is 30,000 to 200,000 per cm, and no gap is given where it ends well below the cells' lowest transitions. The index is at 633 nm, from ε∞ in a finite field, with that spectrum's dispersion.", "check_against_measurements": {"summary": "Against measurements on dense films and bulk glasses of oxides and oxynitrides, this method's mean error, and its root-mean-square error in a change, were: density 1% low and 5% (45 cases); Young's modulus 18% low and 21% (29 cases); index 1% high and 3% (34 cases); dielectric constant κ 3% low and 37% (76 cases); Tauc gap 13% low and 23% (31 cases, and 1 with no value). Over amorphous materials of all sorts, they were 1% high and 2% for 50 bond lengths, and 1% high and 13% for 53 coordination numbers. No formation energy or thermal conductivity was compared.", "properties": {"density": {"bar": "met", "least_change_taken_as_resolved": "12%"}, "Young's modulus": {"bar": "missed, with an error in a change of 21% (23% among films), against a bar of 11% and 64% for predicting no change", "least_change_taken_as_resolved": "26%"}, "refractive index": {"bar": "missed, with an error in a change of 4.1% among films, against a bar of 3.5% and 19% for predicting no change", "least_change_taken_as_resolved": "7%"}, "dielectric constant κ": {"bar": "missed, with an error in a change of 37% (45% among films), against a bar of 15% and 90% for predicting no change", "least_change_taken_as_resolved": "57%"}, "Tauc gap": {"bar": "missed, with an error in a change of 23%, against a bar of 9% and 39% for predicting no change", "least_change_taken_as_resolved": "26%"}, "mean bond length": {"bar": "missed, with an error in a change of 2.7% among films, against a bar of 2% and 22% for predicting no change", "least_change_taken_as_resolved": "4%"}, "mean coordination number": {"bar": "missed, with an error in a change of 13% (15% among films), against a bar of 10% and 69% for predicting no change", "least_change_taken_as_resolved": "17%"}}}, "atoms_in_the_cell": {"Al": 22, "N": 22, "O": 36, "Si": 18}, "density_g_per_cm3": 2.851, "youngs_modulus_gpa": 163.731, "mean_coordination": 4.15, "mean_bond_length_angstrom": 1.767, "formation_energy_ev_per_atom": -2.302, "bulk_modulus_gpa": 125.29, "shear_modulus_gpa": 63.848, "failures": [], "structure_from_the_learned_potential": {"cubic_cell_side_angstrom": 10.497, "positions_angstrom": {"Al": [[3.088, 1.188, 4.882], [6.132, 5.265, 6.163], [0.694, 5.572, 8.232], [1.651, 9.178, 6.573], [0.456, 0.226, 3.577], [1.097, 9.354, 9.751], [7.412, 1.715, 9.764], [5.214, 2.399, 1.889], [5.842, 0.18, 4.671], [7.77, 4.34, 0.878], [10.09, 1.664, 0.558], [3.317, 4.625, 2.875], [2.267, 1.56, 7.295], [8.418, 9.591, 10.215], [5.245, 3.066, 9.46], [3.501, 0.692, 10.241], [5.081, 0.722, 7.519], [6.765, 7.578, 5.288], [3.365, 8.142, 10.289], [9.675, 8.29, 7.271], [0.135, 7.814, 4.043], [9.904, 0.518, 8.421]], "N": [[3.746, 8.436, 1.576], [1.71, 5.536, 9.808], [2.738, 0.433, 1.406], [8.496, 9.777, 8.326], [6.49, 3.781, 2.661], [4.792, 5.777, 2.452], [8.381, 2.257, 4.078], [7.289, 0.237, 5.809], [3.96, 7.134, 8.892], [8.775, 2.157, 6.807], [3.516, 3.036, 2.154], [5.775, 1.393, 3.355], [2.399, 4.646, 4.45], [0.594, 9.479, 8.035], [7.404, 4.632, 7.407], [5.67, 9.449, 7.763], [3.398, 8.507, 6.437], [6.277, 2.054, 8.186], [6.776, 5.965, 4.556], [1.193, 9.124, 3.115], [9.675, 6.619, 8.013], [2.276, 5.168, 7.354]], "O": [[3.569, 1.296, 8.454], [10.002, 0.379, 5.027], [2.034, 0.333, 6.055], [0.637, 1.911, 7.804], [6.474, 3.101, 5.54], [10.263, 10.382, 10.372], [0.114, 3.674, 3.27], [9.967, 4.179, 8.272], [1.166, 2.409, 0.828], [8.27, 5.244, 9.97], [7.367, 0.328, 0.267], [7.982, 8.289, 6.339], [5.611, 8.836, 4.664], [0.296, 8.33, 5.761], [9.081, 7.893, 3.14], [2.836, 2.682, 6.085], [2.336, 6.09, 1.946], [3.546, 9.992, 3.922], [9.169, 1.876, 9.507], [10.241, 6.284, 1.304], [4.609, 0.813, 5.81], [3.403, 7.4, 4.01], [8.48, 8.105, 0.541], [7.657, 5.923, 1.917], [2.892, 9.678, 9.593], [5.704, 7.01, 6.703], [4.805, 1.769, 0.161], [0.225, 3.836, 5.821], [0.145, 6.097, 4.291], [6.698, 3.215, 0.019], [8.975, 3.091, 1.381], [1.814, 1.496, 3.579], [1.517, 7.929, 0.198], [4.232, 4.389, 9.219], [10.014, 1.142, 2.354], [4.558, 4.641, 6.13]], "Si": [[8.876, 7.132, 1.74], [3.944, 8.637, 4.865], [7.228, 2.971, 7.025], [4.655, 8.007, 7.543], [3.009, 4.38, 6.016], [10.164, 3.07, 7.101], [0.713, 4.642, 4.449], [9.465, 2.631, 2.872], [2.698, 9.571, 2.415], [3.711, 7.025, 2.449], [1.229, 6.358, 0.681], [7.288, 9.614, 7.154], [6.366, 5.458, 3.026], [2.253, 1.966, 1.969], [6.741, 2.675, 3.934], [8.652, 1.159, 5.376], [3.165, 5.534, 8.818], [8.621, 5.331, 8.418]]}}, "structure_relaxed_by_dft": {"cubic_cell_side_angstrom": 10.492, "positions_angstrom": {"Al": [[3.089, 1.185, 4.878], [6.131, 5.256, 6.153], [0.687, 5.567, 8.239], [1.647, 9.174, 6.567], [0.455, 0.231, 3.579], [1.102, 9.345, 9.75], [7.409, 1.715, 9.758], [5.185, 2.39, 1.901], [5.839, 0.168, 4.664], [7.762, 4.337, 0.871], [10.083, 1.664, 0.55], [3.306, 4.636, 2.879], [2.26, 1.559, 7.289], [8.425, 9.589, 10.212], [5.248, 3.066, 9.452], [3.502, 0.697, 10.241], [5.07, 0.715, 7.516], [6.772, 7.569, 5.283], [3.374, 8.132, 10.289], [9.67, 8.291, 7.279], [0.122, 7.821, 4.045], [9.917, 0.514, 8.418]], "N": [[3.757, 8.434, 1.577], [1.706, 5.536, 9.808], [2.762, 0.437, 1.416], [8.505, 9.767, 8.316], [6.493, 3.776, 2.634], [4.796, 5.775, 2.462], [8.373, 2.254, 4.067], [7.288, 0.235, 5.801], [3.958, 7.124, 8.888], [8.76, 2.161, 6.801], [3.503, 3.05, 2.157], [5.763, 1.393, 3.359], [2.392, 4.656, 4.456], [0.601, 9.48, 8.034], [7.395, 4.629, 7.412], [5.67, 9.44, 7.761], [3.394, 8.49, 6.44], [6.268, 2.042, 8.173], [6.788, 5.952, 4.555], [1.186, 9.121, 3.112], [9.671, 6.619, 8.008], [2.263, 5.148, 7.361]], "O": [[3.562, 1.299, 8.453], [10.003, 0.396, 5.029], [2.034, 0.331, 6.049], [0.63, 1.906, 7.796], [6.477, 3.124, 5.528], [10.263, 10.373, 10.37], [0.117, 3.679, 3.259], [9.956, 4.175, 8.275], [1.175, 2.39, 0.804], [8.273, 5.261, 9.975], [7.368, 0.328, 0.268], [7.981, 8.284, 6.336], [5.607, 8.82, 4.662], [0.285, 8.332, 5.761], [9.055, 7.899, 3.149], [2.839, 2.68, 6.08], [2.351, 6.082, 1.943], [3.542, 9.985, 3.923], [9.165, 1.861, 9.495], [10.24, 6.288, 1.325], [4.608, 0.796, 5.809], [3.392, 7.402, 4.004], [8.473, 8.1, 0.538], [7.655, 5.924, 1.918], [2.897, 9.674, 9.602], [5.709, 7.003, 6.698], [4.815, 1.771, 0.166], [0.211, 3.835, 5.815], [0.132, 6.101, 4.28], [6.716, 3.23, 10.465], [8.975, 3.092, 1.37], [1.815, 1.494, 3.581], [1.52, 7.924, 0.205], [4.223, 4.379, 9.217], [10.016, 1.142, 2.347], [4.551, 4.647, 6.138]], "Si": [[8.867, 7.131, 1.744], [3.94, 8.628, 4.868], [7.215, 2.971, 7.026], [4.658, 7.995, 7.543], [3.002, 4.379, 6.016], [10.146, 3.071, 7.099], [0.706, 4.645, 4.447], [9.461, 2.633, 2.866], [2.695, 9.563, 2.413], [3.726, 7.029, 2.451], [1.229, 6.352, 0.689], [7.29, 9.61, 7.149], [6.371, 5.451, 3.024], [2.255, 1.968, 1.966], [6.737, 2.676, 3.919], [8.644, 1.163, 5.372], [3.158, 5.526, 8.815], [8.613, 5.34, 8.418]]}}, "run_times": ["melt and quench on the learned potential PET-MAD-S 1.6 (with VASP's single points, to correct its pressure), 6 runs (98 to 103 atoms): 5,752 to 10,807 s each on 4 vCPUs (AMD EPYC).", "r²SCAN+rVV10 relaxation in VASP, 6 runs (98 to 103 atoms): 232 to 333 s each on 16 vCPUs (AMD EPYC, Intel Xeon).", "r²SCAN response to a field in VASP, 4 runs (98 to 103 atoms): 477 to 880 s each on 16 vCPUs (AMD EPYC, Intel Xeon).", "r²SCAN+rVV10 force constants in VASP, 4 runs (98 to 103 atoms): 331 to 773 s each on 16 vCPUs (AMD EPYC, Intel Xeon).", "r²SCAN+rVV10 elastic constants in VASP, 6 runs (98 to 103 atoms): 529 to 1,042 s each on 16 vCPUs (AMD EPYC).", "HSE06 levels in VASP, 4 runs (98 to 103 atoms): 85 to 145 s each on 16 vCPUs (AMD EPYC, Intel Xeon).", "r²SCAN optical spectrum in VASP, 4 runs (98 to 103 atoms): 337 to 457 s each on 16 vCPUs (AMD EPYC, Intel Xeon)."]}